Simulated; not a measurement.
{"formula": "Bi2MnS4", "space_group": "C2/m", "property": "lattice thermal conductivity", "of": {"temperature_K": 300}, "method": {"name": "the phonons' Boltzmann equation with three-phonon, four-phonon and isotope scattering but none by spins, and wave-like tunnelling between branches, on forces from r²SCAN", "program": "The DFT code, phono3py 4.13 and FourPhonon 1.3, with our own scripts for the force constants", "known_error": "In our test of r²SCAN near 300 K on 7 crystals with such strongly damped phonons, it was typically a factor of 1.4 from the measured value, and mostly too low. None of those was a metal or a magnet, or held hydrogen."}, "notes": ["The crystal is taken as perfectly ordered, and any mixing of its elements on one kind of site, as in a solid solution, would usually lower the conductivity, and greatly if their masses differ widely.", "The conductivity is a mean over directions, for the perfect lattice as it is at 0 K, whether or not that survives to this temperature.", "The force constants were fitted to the forces in 50 randomly displaced supercells, with Born charges found by perturbation theory with PBEsol+U, on the crystal as relaxed in that, with a U of 3.9 eV on Mn.", "The strongest bonds set the cubic forces' share, which says little of a loosely held atom.", "The carriers' medians are weighted by the heat that each mode carries, and that of the free path needn't be the product of the other two. These medians follow whichever modes still carry the heat, so more scattering can raise them.", "The carriers' speed along a direction is only its part that way, and the figures that name no direction are of the mean.", "Branches are counted from the lowest at each wavevector.", "The phonons' mesh has 450 wavevectors, and a listed mode's share of the heat is that of all its equivalent wavevectors together. The modes nearest Γ also stand for the longer waves that the mesh misses, so their shares, and those of the lowest frequencies, depend on the mesh.", "Tunnelling between branches is in the conductivity, and is left out of the shares of the heat and of the medians.", "An element's sites are numbered in the order in which the structure lists them.", "The heat capacity and the diffusivity too are the vibrations' alone.", "Wavevectors q are in the reciprocal axes of the conventional cell.", "The vibrations are calculated without spin–orbit coupling, which can shift them with such heavy atoms.", "The remaining notes are on the crystal's structure and ground state.", "Without spin–orbit coupling, the gap in r²SCAN of a compound of Pb, Bi or Po can be far wider than the real one, as it is in PbTe and Bi₂Te₃.", "With spin–orbit coupling a gap in r²SCAN is usually too narrow, so it needn't be nearer the real one than the gap without.", "r²SCAN can choose the wrong magnetic order, or give one to a crystal that really has none."], "caution": "Some of these results are doubtful; see the notes after them.", "values": {"conductivity_W_per_m_K": 1.3, "conductivity_by_axis_W_per_m_K": {"a": 1.2, "b": 2.1, "c": 0.7}, "principal_conductivities_W_per_m_K": [0.66, 1.2, 2.1], "isotopically_pure_conductivity_W_per_m_K": 1.3, "conductivity_in_100_nm_grains_W_per_m_K": 1.1, "conductivity_by_axis_within_one_100_nm_grain_W_per_m_K": {"a": 0.95, "b": 1.9, "c": 0.56}, "frequency_below_which_heat_is_carried_in_100_nm_grains_cm-1": {"50%": 38, "90%": 153}, "percent_of_heat_by_the_lowest_three_branches_in_100_nm_grains": 44, "lattice_thermal_diffusivity_mm2_per_s": 0.82, "isochoric_heat_capacity_MJ_per_m3_K": 1.63, "heat_carriers": {"median_free_path_nm": 12, "median_speed_km_per_s": 1.6, "median_lifetime_ps": 6.9, "percent_of_heat_capacity_that_carries_half_the_heat": 1.5}, "heat_carriers_along_the_best_direction": {"median_speed_km_per_s": 1.4, "median_lifetime_ps": 5.5, "percent_of_heat_capacity_that_carries_half_the_heat": 1.8}, "heat_carriers_along_the_worst_direction": {"median_speed_km_per_s": 1.2, "median_lifetime_ps": 11, "percent_of_heat_capacity_that_carries_half_the_heat": 0.17}, "frequency_below_which_heat_is_carried_cm-1": {"50%": 33, "90%": 138}, "percent_of_heat_by_frequency_cm-1": {"0 to 20": 24, "20 to 40": 37, "40 to 60": 18, "60 to 80": 7, "80 to 100": 2, "100 to 120": 1, "120 to 140": 1, "140 to 160": 2, "160 to 180": 2, "180 to 200": 2, "over 200": 4}, "percent_of_heat_by_branch": {"1": 18, "2": 16, "3": 13, "4": 15, "5": 5, "6": 5, "7 to 42": 27}, "modes_that_carry_the_most_heat": [{"branch": 4, "at": "q = (1/5, 0, 0)", "equivalent_wavevectors": 2, "frequency_cm-1": 18, "speed_km_per_s": 3.1, "lifetime_ps": 39, "percent_of_heat": 3.5}, {"branch": 2, "at": "q = (1/5, 1/15, 0)", "equivalent_wavevectors": 4, "frequency_cm-1": 17, "speed_km_per_s": 2.0, "lifetime_ps": 48, "percent_of_heat": 3.1}, {"branch": 3, "at": "q = (0, 1/15, 0)", "equivalent_wavevectors": 2, "frequency_cm-1": 22, "speed_km_per_s": 3.7, "lifetime_ps": 20, "percent_of_heat": 2.6}, {"branch": 2, "at": "q = (1/5, 1/15, −1/3)", "equivalent_wavevectors": 4, "frequency_cm-1": 20, "speed_km_per_s": 1.9, "lifetime_ps": 29, "percent_of_heat": 2.1}, {"branch": 3, "at": "q = (0, 0, 1/3)", "equivalent_wavevectors": 2, "frequency_cm-1": 16, "speed_km_per_s": 1.9, "lifetime_ps": 40, "percent_of_heat": 1.9}, {"branch": 4, "at": "q = (1/5, 0, −1/3)", "equivalent_wavevectors": 2, "frequency_cm-1": 23, "speed_km_per_s": 2.6, "lifetime_ps": 17, "percent_of_heat": 1.6}, {"branch": 4, "at": "q = (0, 1/15, 1/3)", "equivalent_wavevectors": 4, "frequency_cm-1": 24, "speed_km_per_s": 2.7, "lifetime_ps": 8.6, "percent_of_heat": 1.3}, {"branch": 2, "at": "q = (1/5, 0, −1/3)", "equivalent_wavevectors": 2, "frequency_cm-1": 12, "speed_km_per_s": 1.5, "lifetime_ps": 44, "percent_of_heat": 1.2}], "heat_capacity_weighted_anharmonic_linewidth_percent_of_frequency": 6.0, "cubic_forces_at_classical_thermal_displacements_percent_of_harmonic": 20, "four_phonon_percent_of_heat_carrying_phonons_scattering": 11, "tunnelling_percent_of_conductivity": 21}, "structure": {"cell": {"a": 12.699, "b": 3.924, "c": 14.888, "beta": 115.04}, "sites": [["Bi", "4i", 0.2189, 0, 0.3694], ["Bi", "4i", 0.3507, 0, 0.1378], ["Mn", "2a", 0, 0, 0], ["Mn", "2c", 0, 0, 0.5], ["S", "4i", 0.0096, 0, 0.1699], ["S", "4i", 0.165, 0, 0.6754], ["S", "4i", 0.3436, 0, 0.9595], ["S", "4i", 0.3954, 0, 0.5493]], "relaxed_in": "r²SCAN", "starting_structure": "a calculated one from the Open Quantum Materials Database"}, "ground_state": {"method": "r²SCAN", "program": "dft", "energy_above_hull_meV_per_atom": 4, "magnetic_order": "antiferromagnetic"}, "notes_on_the_results": {"notes": ["The direction of the lowest principal value lies 9° from the normal to a and b.", "The forces are those of the antiferromagnetic state that was calculated, at 0 K. Its spins then have less symmetry than the crystal, so the fit averages the force constants over their domains, and misses the harmonic forces by 0.3%. Heat that the spins carry is left out, and so is their scattering of phonons. That scattering would lower the lattice's part, above all where the spins are disordered. In our test at 300 K, MnF₂, MnO and MnTe, and NiO and Fe₂O₃ with a U, came out at 0.7 to 1.4 times their measured conductivities, but Cr₂O₃ at 3.4 times.", "The conductivity would be 12% higher without four-phonon scattering, and 9% lower in the relaxation-time approximation.", "Our own correction for the longest sound waves, which phono3py's mesh samples poorly, gives 9% of the conductivity.", "The grains' walls are taken to scatter every phonon. The conductivity in grains includes 0.28 W/(m K) of tunnelling, which was calculated again with the walls' scattering added to the modes' widths. The values by axis within one grain include tunnelling.", "Tunnelling isn't calculated again for the mean values without four-phonon scattering and with one isotope of each element, but is held at 0.28 W/(m K).", "By the fitted force constants, the lowest optical mode at Γ is 10 cm⁻¹, moving the atoms mostly along b, with 71% of its kinetic energy on Bi (40% on Bi2 and 31% on Bi1) and 20% on S; and the lowest mode of the waves that double the cell, at q = (0, 0, 1/2), is 1 cm⁻¹, moving the atoms mostly along b, with 75% of its kinetic energy on Bi (74% on Bi2) and 17% on S. Under 40 cm⁻¹ the fit can be off by tens of cm⁻¹, and can hide a weak instability. A mode can be low because its atoms are heavy, so these shares needn't show which atom is held most loosely.", "At 300 K its phonons are strongly damped. Heat then also shifts their frequencies, which is left out, and can change the value by a third or more.", "The fitted force constants give no imaginary phonon.", "Its harmonic spectrum, by frozen waves, leaves it unsettled whether any mode is imaginary.", "The remaining notes are on the crystal's structure and ground state.", "In its magnetic order, a distortion shifts atoms by up to 0.01 Å, which is averaged out in the structure that is given.", "The ground state's band edges weren't searched for again with spin–orbit coupling, so its gap with that may be too wide."]}, "run_times": {"this_property": ["Drawing of randomly displaced supercells: 2 s on 4 vCPUs (AMD EPYC).", "r²SCAN single point, 54 runs (spin-polarised): from 21 s (84 atoms, 3 k-points) to 2.5 min (140 atoms, 2×2×2 k-mesh) on 16 vCPUs (AMD EPYC), summing to 54 min.", "PBEsol+U single point, 2 runs (28 atoms, spin-polarised): 9 s (18 k-points) and 28 s (72 k-points) on 16 vCPUs (AMD EPYC).", "PBEsol+U relaxation (28 atoms, 18 k-points, spin-polarised, 8 steps): 35 s on 16 vCPUs (AMD EPYC).", "PBEsol+U single point with band energies, 4 runs (28 atoms, 72 k-points, spin-polarised): from 30 s (bands at 15 k-points) to 91 s (bands at 75 k-points) on 16 vCPUs (AMD EPYC), summing to 4.2 min.", "PBEsol+U DFPT permittivity and Born charges with their ground state (28 atoms, 40 k-points, further k-points of its own for the field's response, spin-polarised): 3.7 min on 16 vCPUs (AMD EPYC).", "phono3py and FourPhonon, phonon Boltzmann transport with three-phonon scattering and randomly sampled four-phonon processes, after a fit of force constants to given forces (14 atoms, 450 three-phonon q-points): 4.3 min on 16 vCPUs (Intel Xeon).", "Together these used 18 vCPU-hours."]}}